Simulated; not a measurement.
{"formula": "CrFe2GaN", "space_group": "C2/m", "property": "orbital make-up of the electronic states", "method": {"name": "r²SCAN, with Löwdin's projections of the states", "program": "our DFT code", "known_error": "In our tests on 61 crystals, our DFT code and VASP agreed within 0.05 eV on a centre and 1 point on a share nine times in ten, but another choice of orbitals often changes a share by 10 to 60% of itself, and typically moves a centre by 0.1 eV, or by 0.3 for an early metal's d and 0.7 for a metal's p."}, "notes": ["Our DFT code projects the states on free atoms' orbitals, made orthogonal by Löwdin's method, and our own script averages over energy, so counts and shares are approximate.", "A shell's centre is the mean energy of the middle 80% of its filled states, over all its element's atoms, and its marks are the means around their 10% and 90% points. Its count includes its share of the bonds, so a formally empty shell has one too.", "What a shell has below the lowest energy that is counted, as in the 2s bands of N, O and F, is left out, so its count can be short.", "Energies are from the Fermi level, and states are counted down to −12 eV, or −17 for Ga 4s. A shell may have gaps between its marks, so its centre is a mean and needn't be a level. Weight in a distant band can pull a mark far out, and the centre too.", "Densities of states are of both spins, and are converged to about 5%, except beside narrow peaks and in dips. Those at the Fermi level are averaged over about 0.1 eV, so beside a steep edge they take in its tail.", "The rest of the states lies in shells that aren't named, such as most elements' outer s, or in no orbital, as between the atoms. Most metals' empty p shells aren't projected on, so their neighbours' counts and shares take in part of that weight.", "The remaining notes are on the crystal's structure and ground state.", "r²SCAN can give a metal moments that are too large, or that the real one lacks, and can choose the wrong order."], "values": {"filled_shells": {"Cr 3d": {"electrons_per_atom": 5.0, "centre_eV": -2.18, "lower_mark_eV": -5.9, "upper_mark_eV": -0.5}, "Fe 3d": {"electrons_per_atom": 6.6, "centre_eV": -3.03, "lower_mark_eV": -5.9, "upper_mark_eV": -0.8}, "Ga 4s": {"electrons_per_atom": 1.3, "centre_eV": -7.53, "lower_mark_eV": -9.2, "upper_mark_eV": -3.2}, "Ga 4p": {"electrons_per_atom": 2.6, "centre_eV": -3.51, "lower_mark_eV": -6.7, "upper_mark_eV": -1.0}, "N 2p": {"electrons_per_atom": 4.3, "centre_eV": -6.73, "lower_mark_eV": -8.6, "upper_mark_eV": -3.5}}, "states_at_the_fermi_level_per_eV_per_atom": 0.41, "mean_states_per_eV_per_atom_in_ranges_from_the_fermi_level": {"−1.5 to 0 eV": 0.72, "−0.3 to 0 eV": 0.46, "0 to 0.3 eV": 0.56, "0 to 1.5 eV": 0.71}, "shares_at_the_fermi_level_percent": {"Fe 3d": 55, "Cr 3d": 27, "Ga 4p": 8, "N 2p": 4, "Ga 4s": 1, "the rest": 5}, "states_at_the_fermi_level_per_eV_per_atom_of_its_element": {"Cr 3d": 0.56, "Fe 3d": 0.56, "Ga 4s": 0.023, "Ga 4p": 0.17, "N 2p": 0.079}}, "structure": {"cell": {"a": 5.575, "b": 5.281, "c": 3.946, "beta": 91.73}, "sites": [["Cr", "2a", 0, 0, 0], ["Fe", "4f", 0.25, 0.25, 0.5], ["Ga", "2b", 0, 0.5, 0], ["N", "2c", 0, 0, 0.5]], "relaxed_in": "r²SCAN", "starting_structure": "a calculated one from the Alexandria database"}, "ground_state": {"method": "r²SCAN", "program": "our DFT code", "energy_above_hull_meV_per_atom": 257, "magnetic_order": "antiferromagnetic"}, "notes_on_the_results": {"notes": ["Within 1.5 eV of the Fermi level the density of states, per eV and atom and averaged over about 0.1 eV, is highest (1.00) at +1.35 eV. Within 1.5 eV of the Fermi level it is lowest (0.38) at −0.10 eV.", "The remaining notes are on the crystal's structure and ground state.", "The crystal's relaxation began in space group P4/mmm with 5 atoms in the primitive cell, and didn't keep that symmetry."]}, "run_times": {"this_property": ["Our DFT code, r²SCAN single point with density of states (10 atoms, 8×8×8 k-mesh, 15×15×15 k-mesh for the density of states, spin-polarised): 61 s on 16 vCPUs (AMD EPYC)."]}}